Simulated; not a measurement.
{"material": "amorphous Sn₀.₈Ga₀.₂O₁.₉ on Si", "family": "amorphous insulators on silicon, germanium and other cubic channels", "design": {"channel": "Si", "host": "Sn", "guest": "Ga", "share": 0.2, "nitrogen": 0}, "what": "one periodic stack of amorphous Sn₀.₈Ga₀.₂O₁.₉ and Si(001), with two interfaces", "formula": "Ga8Sn32O92Si88", "method": "A stack is periodic, with two abrupt interfaces on Si(001), and has no native oxide, interlayer, hydrogen or fixed charge. The insulator has just enough extra anions to take the electrons of the faces' cut bonds. The insulator was melted and quenched between the faces by the learned potential PET-MAD, with every mass set to 25 u, under restraints that keep the channel whole, its back bonds free of anions, the anions apart and the film unpolarised. Then r²SCAN relaxed it for up to about eight steps at one k-point, with the channel's inner planes held, and lined up the two sides by the potentials at their atoms. The insulator's edges are medians over 6 cells of the glass alone, which PET-MAD quenched and r²SCAN relaxed. They are from PBE0 with 1/ε∞ of exact exchange, in one snapshot of PET-MAD's zero-point and 300 K vibrations. The channel's edges are HSE06's at r²SCAN's lattice, with the valence edge raised as spin–orbit coupling raises r²SCAN's. The code is our DFT code, but for the channel's lattice and spin–orbit shift and the glass's ε∞, which are VASP's.", "check_against_measurements": {"summary": "This method failed its check, against internal photoemission from one group on 12 channels and photoemission from seven groups on silicon. Between channels, a change in the insulator's conduction edge over the channel's valence edge was 0.68 eV off (root mean square), where 0.5 was allowed and predicting no change gives 0.70. A change of insulator was 0.69 eV off for electrons, against 0.64, and 0.87 for holes, against 0.92. Without silica, both were about twice as far off as predicting no change. Against internal photoemission, the conduction edges of insulators other than silica lay 0.5 eV too low on silicon, on average, and 0.5 eV too high on germanium. Barriers for holes were 0.7 eV too high on average, and Al₂O₃'s and HfO₂'s on silicon 0.9 to 2.3 eV too high. Nine of the alloy channels weren't compared, SiGe among them. The channel's gap, which the barrier for electrons subtracts, is unchecked, as are the density, the permittivity and the bonds.", "properties": {}}, "caveats": ["The potential feels no long-range field, and it sets where the ions near the interface end up, and so the interface's dipole. Melting eight pairs again in r²SCAN moved their mean barriers by up to 0.7 eV, and the standard errors leave that out.", "A stack has a gap if r²SCAN gives it over 0.3 eV at its one k-point. The others are averaged in, and the mean is unsound if they are the majority.", "By our own rule, a cell is partly crystallised if its cations' strongest Bragg peak is over half a perfect crystal's. Glassy ones have 0.15 to 0.4 of it, and some lie between.", "The hybrid's gaps of these glasses can miss those of real films by about 2 eV either way. Silica's is 9.9 eV against a measured 8.9 (Afanas'ev and Stesmans, 2000)."], "this_stack": {"electron_barrier_ev": null, "hole_barrier_ev": null, "r2scan_gap_at_one_k_point_ev": 0.122}, "mean_of_all_stacks": {"electron_barrier_ev": null, "hole_barrier_ev": null, "percent_with_a_gap": 10.0}, "partly_crystallised": false, "strongest_bragg_peak_of_the_cations": 0.208, "mean_atom_of_the_channel_faces": {"bonds_to_insulator_anions": 2.125, "bonds_to_insulator_cations": 0.0, "bonds_along_the_face": 0.0, "share_with_under_four_bonds": 0.0}, "largest_force_left_ev_angstrom": 0.174, "quench_ps": 14.4, "structure_from_learned_potential": {"lattice_angstrom": [[10.88, 0.0, 0.0], [0.0, 10.88, 0.0], [0.0, 0.0, 30.651]], "sites_fractional": [["Si", 0.9858, 0.9785, 0.4489], ["Si", 0.2594, 0.2738, 0.4412], ["Si", 0.9731, 0.4745, 0.4457], ["Si", 0.2963, 0.748, 0.4649], ["Si", 0.4415, 0.9759, 0.4461], ["Si", 0.7778, 0.2541, 0.4451], ["Si", 0.4778, 0.4677, 0.4435], ["Si", 0.7659, 0.779, 0.4447], ["Si", 0.1179, 0.38, 0.3979], ["Si", 0.3692, 0.13, 0.3986], ["Si", 0.117, 0.8893, 0.3972], ["Si", 0.3675, 0.6219, 0.4035], ["Si", 0.6283, 0.3641, 0.4013], ["Si", 0.8841, 0.1175, 0.3985], ["Si", 0.6108, 0.8792, 0.4036], ["Si", 0.8685, 0.6245, 0.4023], ["Si", 0.0011, 0.2481, 0.3543], ["Si", 0.2497, 0.004, 0.3538], ["Si", 0.9996, 0.7452, 0.3568], ["Si", 0.2476, 0.5027, 0.3554], ["Si", 0.5015, 0.2477, 0.3551], ["Si", 0.7439, 0.9982, 0.3568], ["Si", 0.4965, 0.7465, 0.3575], ["Si", 0.7466, 0.4988, 0.3565], ["Si", 0.125, 0.125, 0.3106], ["Si", 0.375, 0.375, 0.3106], ["Si", 0.125, 0.625, 0.3106], ["Si", 0.375, 0.875, 0.3106], ["Si", 0.625, 0.125, 0.3106], ["Si", 0.875, 0.375, 0.3106], ["Si", 0.625, 0.625, 0.3106], ["Si", 0.875, 0.875, 0.3106], ["Si", 0.0, 0.0, 0.2662], ["Si", 0.25, 0.25, 0.2662], ["Si", 0.0, 0.5, 0.2662], ["Si", 0.25, 0.75, 0.2662], ["Si", 0.5, 0.0, 0.2662], ["Si", 0.75, 0.25, 0.2662], ["Si", 0.5, 0.5, 0.2662], ["Si", 0.75, 0.75, 0.2662], ["Si", 0.125, 0.375, 0.2218], ["Si", 0.375, 0.125, 0.2218], ["Si", 0.125, 0.875, 0.2218], ["Si", 0.375, 0.625, 0.2218], ["Si", 0.625, 0.375, 0.2218], ["Si", 0.875, 0.125, 0.2218], ["Si", 0.625, 0.875, 0.2218], ["Si", 0.875, 0.625, 0.2218], ["Si", 0.0, 0.25, 0.1775], ["Si", 0.25, 0.0, 0.1775], ["Si", 0.0, 0.75, 0.1775], ["Si", 0.25, 0.5, 0.1775], ["Si", 0.5, 0.25, 0.1775], ["Si", 0.75, 0.0, 0.1775], ["Si", 0.5, 0.75, 0.1775], ["Si", 0.75, 0.5, 0.1775], ["Si", 0.125, 0.125, 0.1331], ["Si", 0.375, 0.375, 0.1331], ["Si", 0.125, 0.625, 0.1331], ["Si", 0.375, 0.875, 0.1331], ["Si", 0.625, 0.125, 0.1331], ["Si", 0.875, 0.375, 0.1331], ["Si", 0.625, 0.625, 0.1331], ["Si", 0.875, 0.875, 0.1331], ["Si", 0.0027, 0.9987, 0.0854], ["Si", 0.2508, 0.2469, 0.0885], ["Si", 0.9915, 0.5075, 0.0892], ["Si", 0.2536, 0.7483, 0.0884], ["Si", 0.4987, 0.0004, 0.0881], ["Si", 0.7565, 0.2436, 0.088], ["Si", 0.5023, 0.4966, 0.0877], ["Si", 0.7489, 0.7553, 0.0895], ["Si", 0.1218, 0.3795, 0.0502], ["Si", 0.3695, 0.1187, 0.0422], ["Si", 0.1356, 0.8744, 0.0419], ["Si", 0.3816, 0.6242, 0.0436], ["Si", 0.622, 0.3608, 0.045], ["Si", 0.8798, 0.1238, 0.0387], ["Si", 0.6279, 0.8765, 0.0442], ["Si", 0.8747, 0.6461, 0.0417], ["Si", 0.9885, 0.2847, 0.0005], ["Si", 0.2832, 0.9675, 0.9946], ["Si", 0.0304, 0.734, 0.9978], ["Si", 0.2283, 0.5166, 0.0055], ["Si", 0.5151, 0.222, 0.0003], ["Si", 0.7264, 0.017, 0.9968], ["Si", 0.4953, 0.7618, 0.9991], ["Si", 0.7452, 0.4499, 0.992], ["O", 0.7664, 0.6674, 0.8867], ["O", 0.5511, 0.1582, 0.7142], ["O", 0.3086, 0.1713, 0.8814], ["O", 0.1465, 0.4102, 0.8012], ["O", 0.1327, 0.3136, 0.568], ["O", 0.1185, 0.1294, 0.7999], ["O", 0.7049, 0.9184, 0.8517], ["Sn", 0.4342, 0.0341, 0.5596], ["Sn", 0.4791, 0.5139, 0.7022], ["O", 0.4878, 0.5504, 0.892], ["Sn", 0.792, 0.3783, 0.6898], ["O", 0.4753, 0.2936, 0.9564], ["Ga", 0.104, 0.3376, 0.6648], ["O", 0.3473, 0.834, 0.73], ["O", 0.4111, 0.8598, 0.5782], ["O", 0.678, 0.9623, 0.5584], ["Ga", 0.2571, 0.396, 0.7529], ["O", 0.7513, 0.3368, 0.5641], ["O", 0.6907, 0.4563, 0.9412], ["Sn", 0.7905, 0.7298, 0.826], ["Sn", 0.9499, 0.6602, 0.734], ["Ga", 0.1169, 0.0548, 0.65], ["Sn", 0.4687, 0.6123, 0.5374], ["Sn", 0.6465, 0.7866, 0.7229], ["O", 0.0376, 0.0182, 0.4953], ["O", 0.0337, 0.5584, 0.8845], ["O", 0.35, 0.5446, 0.7543], ["O", 0.4127, 0.7391, 0.4968], ["O", 0.6093, 0.6709, 0.5716], ["O", 0.9063, 0.3189, 0.786], ["O", 0.0252, 0.7292, 0.6709], ["O", 0.1076, 0.3243, 0.7239], ["O", 0.8754, 0.8792, 0.4543], ["O", 0.3687, 0.3684, 0.4561], ["Sn", 0.7267, 0.0723, 0.7426], ["Sn", 0.7431, 0.1432, 0.549], ["Ga", 0.7125, 0.3308, 0.8972], ["Sn", 0.384, 0.7021, 0.8848], ["Sn", 0.3885, 0.1833, 0.6731], ["O", 0.6111, 0.7232, 0.8106], ["O", 0.0469, 0.3158, 0.8706], ["O", 0.0327, 0.5214, 0.49], ["O", 0.2434, 0.0089, 0.9471], ["O", 0.259, 0.0808, 0.5644], ["O", 0.2319, 0.934, 0.6633], ["Sn", 1.0, 0.1849, 0.7497], ["Sn", 0.7221, 0.3441, 0.7964], ["O", 0.9611, 0.7967, 0.8431], ["Sn", 0.6689, 0.9729, 0.6341], ["O", 0.8925, 0.0482, 0.7769], ["O", 0.2679, 0.4527, 0.9592], ["O", 0.7896, 0.8284, 0.6173], ["O", 0.321, 0.097, 0.7275], ["Sn", 0.1244, 0.4225, 0.9184], ["Sn", 0.2054, 0.2591, 0.8367], ["Ga", 0.2986, 0.9991, 0.8899], ["O", 0.1147, 0.6088, 0.9906], ["O", 0.7469, 0.9533, 0.6939], ["O", 0.5452, 0.7066, 0.9532], ["O", 0.1324, 0.7312, 0.5941], ["O", 0.6025, 0.9425, 0.764], ["O", 0.7699, 0.9509, 0.9523], ["O", 0.5389, 0.5162, 0.4875], ["O", 0.8743, 0.3644, 0.4584], ["Sn", 0.4256, 0.3576, 0.9001], ["O", 0.1359, 0.8713, 0.7727], ["Sn", 0.5315, 0.8855, 0.8241], ["O", 0.9358, 0.1926, 0.5493], ["O", 0.4153, 0.0247, 0.8175], ["O", 0.0717, 0.0542, 0.7091], ["Sn", 0.0736, 0.7517, 0.8932], ["O", 0.3149, 0.8858, 0.4424], ["Sn", 0.286, 0.4078, 0.5879], ["O", 0.1852, 0.4724, 0.6405], ["Sn", 0.4561, 0.1441, 0.7714], ["Sn", 0.9751, 0.8197, 0.6132], ["Sn", 0.3836, 0.848, 0.6423], ["O", 0.3893, 0.8628, 0.9875], ["O", 0.8339, 0.7842, 0.7597], ["O", 0.2686, 0.5573, 0.5484], ["O", 0.9565, 0.042, 0.8706], ["O", 0.6468, 0.1772, 0.7931], ["O", 0.7923, 0.4123, 0.8521], ["Sn", 0.1151, 0.1441, 0.5345], ["Sn", 0.034, 0.9636, 0.8189], ["O", 0.2706, 0.4116, 0.8751], ["O", 0.2311, 0.6843, 0.9154], ["O", 0.2008, 0.2024, 0.6485], ["O", 0.9927, 0.7829, 0.9496], ["O", 0.3488, 0.2838, 0.7928], ["O", 0.6463, 0.3946, 0.6524], ["Sn", 0.5856, 0.3261, 0.5968], ["O", 0.8741, 0.3782, 0.9884], ["O", 0.4378, 0.881, 0.8867], ["O", 0.0139, 0.9971, 0.6091], ["O", 0.3672, 0.3501, 0.7059], ["O", 0.7347, 0.167, 0.4845], ["O", 0.7736, 0.5909, 0.0054], ["O", 0.465, 0.0154, 0.4952], ["O", 0.9422, 0.3288, 0.6436], ["O", 0.19, 0.2183, 0.4821], ["Sn", 0.7935, 0.0257, 0.8938], ["O", 0.4629, 0.0481, 0.6314], ["O", 0.9815, 0.5333, 0.5779], ["O", 0.9281, 0.7654, 0.5502], ["O", 0.7656, 0.1895, 0.9176], ["O", 0.3621, 0.7413, 0.8217], ["O", 0.6701, 0.4209, 0.7419], ["O", 0.7219, 0.1418, 0.6165], ["Ga", 0.6389, 0.6111, 0.9161], ["O", 0.4673, 0.4572, 0.5732], ["Sn", 0.9789, 0.4477, 0.829], ["Sn", 0.2673, 0.7103, 0.7667], ["Ga", 0.2201, 0.9565, 0.727], ["O", 0.5521, 0.1845, 0.5541], ["O", 0.1682, 0.904, 0.8658], ["Sn", 0.9378, 0.3616, 0.5782], ["O", 0.6137, 0.114, 0.9877], ["O", 0.8882, 0.5275, 0.697], ["O", 0.1645, 0.7378, 0.4882], ["O", 0.559, 0.8405, 0.6592], ["O", 0.8332, 0.2105, 0.7142], ["O", 0.57, 0.3195, 0.8647], ["O", 0.8925, 0.5829, 0.797], ["O", 0.4091, 0.2924, 0.6201], ["Ga", 0.1655, 0.6462, 0.6469], ["Sn", 0.0874, 0.637, 0.5373], ["O", 0.3285, 0.6762, 0.655], ["Sn", 0.7405, 0.782, 0.5527], ["O", 0.0689, 0.2819, 0.9564], ["O", 0.1223, 0.618, 0.7449], ["O", 0.7129, 0.7347, 0.4907]]}, "structure_after_r2scan": {"lattice_angstrom": [[10.88, 0.0, 0.0], [0.0, 10.88, 0.0], [0.0, 0.0, 30.651]], "sites_fractional": [["Si", 0.9833, 0.9759, 0.447], ["Si", 0.2613, 0.2757, 0.4407], ["Si", 0.9717, 0.4737, 0.445], ["Si", 0.2984, 0.7492, 0.4636], ["Si", 0.4462, 0.9784, 0.446], ["Si", 0.7773, 0.2543, 0.4447], ["Si", 0.479, 0.4684, 0.4427], ["Si", 0.7658, 0.7773, 0.4429], ["Si", 0.1172, 0.3795, 0.3985], ["Si", 0.37, 0.1306, 0.399], ["Si", 0.114, 0.8871, 0.3955], ["Si", 0.3684, 0.6233, 0.4025], ["Si", 0.6286, 0.3646, 0.4009], ["Si", 0.8825, 0.118, 0.398], ["Si", 0.6111, 0.8801, 0.4038], ["Si", 0.8687, 0.6238, 0.4019], ["Si", 0.0014, 0.2485, 0.3542], ["Si", 0.2502, 0.0037, 0.3543], ["Si", 0.9978, 0.744, 0.356], ["Si", 0.2468, 0.5021, 0.3556], ["Si", 0.5012, 0.2479, 0.3549], ["Si", 0.7438, 0.9976, 0.3566], ["Si", 0.4972, 0.7481, 0.3573], ["Si", 0.7472, 0.4983, 0.356], ["Si", 0.125, 0.125, 0.3106], ["Si", 0.375, 0.375, 0.3106], ["Si", 0.125, 0.625, 0.3106], ["Si", 0.375, 0.875, 0.3106], ["Si", 0.625, 0.125, 0.3106], ["Si", 0.875, 0.375, 0.3106], ["Si", 0.625, 0.625, 0.3106], ["Si", 0.875, 0.875, 0.3106], ["Si", 0.0, 0.0, 0.2662], ["Si", 0.25, 0.25, 0.2662], ["Si", 0.0, 0.5, 0.2662], ["Si", 0.25, 0.75, 0.2662], ["Si", 0.5, 0.0, 0.2662], ["Si", 0.75, 0.25, 0.2662], ["Si", 0.5, 0.5, 0.2662], ["Si", 0.75, 0.75, 0.2662], ["Si", 0.125, 0.375, 0.2218], ["Si", 0.375, 0.125, 0.2218], ["Si", 0.125, 0.875, 0.2218], ["Si", 0.375, 0.625, 0.2218], ["Si", 0.625, 0.375, 0.2218], ["Si", 0.875, 0.125, 0.2218], ["Si", 0.625, 0.875, 0.2218], ["Si", 0.875, 0.625, 0.2218], ["Si", 0.0, 0.25, 0.1775], ["Si", 0.25, 0.0, 0.1775], ["Si", 0.0, 0.75, 0.1775], ["Si", 0.25, 0.5, 0.1775], ["Si", 0.5, 0.25, 0.1775], ["Si", 0.75, 0.0, 0.1775], ["Si", 0.5, 0.75, 0.1775], ["Si", 0.75, 0.5, 0.1775], ["Si", 0.125, 0.125, 0.1331], ["Si", 0.375, 0.375, 0.1331], ["Si", 0.125, 0.625, 0.1331], ["Si", 0.375, 0.875, 0.1331], ["Si", 0.625, 0.125, 0.1331], ["Si", 0.875, 0.375, 0.1331], ["Si", 0.625, 0.625, 0.1331], ["Si", 0.875, 0.875, 0.1331], ["Si", 0.005, 0.9969, 0.0857], ["Si", 0.2517, 0.2465, 0.0887], ["Si", 0.9928, 0.507, 0.0887], ["Si", 0.2543, 0.7467, 0.0882], ["Si", 0.4989, 0.0007, 0.0889], ["Si", 0.7583, 0.2436, 0.0887], ["Si", 0.5028, 0.4967, 0.0878], ["Si", 0.7513, 0.7535, 0.0899], ["Si", 0.1264, 0.3804, 0.0497], ["Si", 0.3703, 0.1184, 0.0424], ["Si", 0.1359, 0.8709, 0.0412], ["Si", 0.3849, 0.6254, 0.0428], ["Si", 0.6252, 0.3615, 0.046], ["Si", 0.8841, 0.126, 0.04], ["Si", 0.6315, 0.8789, 0.0463], ["Si", 0.8768, 0.6462, 0.0417], ["Si", 0.9909, 0.2863, 0.0016], ["Si", 0.285, 0.9648, 0.9965], ["Si", 0.0319, 0.7294, 0.9965], ["Si", 0.2327, 0.5172, 0.0048], ["Si", 0.52, 0.2202, 0.0027], ["Si", 0.7312, 0.02, 0.0002], ["Si", 0.5013, 0.7674, 0.0012], ["Si", 0.7489, 0.45, 0.9933], ["O", 0.7717, 0.6541, 0.8857], ["O", 0.5564, 0.1526, 0.7106], ["O", 0.2991, 0.1481, 0.8789], ["O", 0.1542, 0.4024, 0.8005], ["O", 0.1304, 0.3125, 0.5677], ["O", 0.1232, 0.1216, 0.798], ["O", 0.7174, 0.9357, 0.8571], ["Sn", 0.4243, 0.0344, 0.5582], ["Sn", 0.4646, 0.5199, 0.6952], ["O", 0.4903, 0.5615, 0.8952], ["Sn", 0.7892, 0.3722, 0.6878], ["O", 0.468, 0.2857, 0.959], ["Ga", 0.1027, 0.3344, 0.6629], ["O", 0.347, 0.8306, 0.7369], ["O", 0.4119, 0.8571, 0.5758], ["O", 0.6949, 0.955, 0.5576], ["Ga", 0.2587, 0.3917, 0.751], ["O", 0.7486, 0.3347, 0.5646], ["O", 0.6888, 0.4587, 0.9427], ["Sn", 0.793, 0.7177, 0.8261], ["Sn", 0.9454, 0.6529, 0.732], ["Ga", 0.1159, 0.0469, 0.6499], ["Sn", 0.4759, 0.6142, 0.5354], ["Sn", 0.6407, 0.7868, 0.7227], ["O", 0.0349, 0.0207, 0.4931], ["O", 0.0454, 0.5479, 0.8842], ["O", 0.3463, 0.5431, 0.7492], ["O", 0.4147, 0.7388, 0.4961], ["O", 0.6151, 0.6711, 0.5705], ["O", 0.9144, 0.3129, 0.7855], ["O", 0.0225, 0.7234, 0.6699], ["O", 0.1091, 0.3209, 0.7222], ["O", 0.8722, 0.8787, 0.4557], ["O", 0.3687, 0.3723, 0.4559], ["Sn", 0.7332, 0.0701, 0.7399], ["Sn", 0.743, 0.1402, 0.5488], ["Ga", 0.7158, 0.3356, 0.8982], ["Sn", 0.3754, 0.6975, 0.879], ["Sn", 0.3824, 0.1821, 0.6703], ["O", 0.6056, 0.7351, 0.8187], ["O", 0.0546, 0.3059, 0.8692], ["O", 0.0321, 0.5176, 0.49], ["O", 0.2359, 0.9987, 0.9489], ["O", 0.2465, 0.0684, 0.5631], ["O", 0.2278, 0.922, 0.6644], ["Sn", 0.0057, 0.1802, 0.7491], ["Sn", 0.7323, 0.3401, 0.7954], ["O", 0.9583, 0.792, 0.8437], ["Sn", 0.6887, 0.9589, 0.6315], ["O", 0.8951, 0.0437, 0.7758], ["O", 0.2743, 0.453, 0.9577], ["O", 0.7947, 0.8088, 0.6164], ["O", 0.3248, 0.091, 0.7253], ["Sn", 0.1303, 0.4069, 0.9182], ["Sn", 0.2159, 0.2488, 0.8354], ["Ga", 0.2844, 0.9876, 0.8922], ["O", 0.1161, 0.6039, 0.9893], ["O", 0.754, 0.943, 0.6933], ["O", 0.5641, 0.7181, 0.9567], ["O", 0.1372, 0.7251, 0.5942], ["O", 0.6175, 0.9407, 0.7645], ["O", 0.7826, 0.9551, 0.9559], ["O", 0.5425, 0.5117, 0.4875], ["O", 0.8732, 0.3639, 0.4592], ["Sn", 0.4352, 0.3812, 0.9075], ["O", 0.1258, 0.8628, 0.7707], ["Sn", 0.5572, 0.9112, 0.8282], ["O", 0.9341, 0.1918, 0.5492], ["O", 0.4298, 0.0309, 0.8141], ["O", 0.0745, 0.0493, 0.709], ["Sn", 0.0814, 0.7387, 0.8917], ["O", 0.3214, 0.8886, 0.4439], ["Sn", 0.2824, 0.4095, 0.5854], ["O", 0.1874, 0.4706, 0.6401], ["Sn", 0.4622, 0.1464, 0.7671], ["Sn", 0.9793, 0.811, 0.6118], ["Sn", 0.3833, 0.8517, 0.6392], ["O", 0.3979, 0.8685, 0.9874], ["O", 0.8261, 0.7705, 0.76], ["O", 0.2656, 0.5548, 0.5463], ["O", 0.9663, 0.0467, 0.8697], ["O", 0.6521, 0.1769, 0.7907], ["O", 0.7991, 0.4055, 0.8513], ["Sn", 0.1113, 0.1452, 0.532], ["Sn", 0.0323, 0.9577, 0.8184], ["O", 0.2799, 0.3933, 0.8767], ["O", 0.241, 0.6979, 0.9201], ["O", 0.1959, 0.1963, 0.6474], ["O", 0.995, 0.774, 0.9474], ["O", 0.353, 0.281, 0.7895], ["O", 0.6415, 0.383, 0.6516], ["Sn", 0.5803, 0.3296, 0.5945], ["O", 0.8798, 0.3824, 0.9877], ["O", 0.4287, 0.8733, 0.8785], ["O", 0.0066, 0.9894, 0.6112], ["O", 0.3654, 0.3474, 0.7024], ["O", 0.7322, 0.1703, 0.4852], ["O", 0.7749, 0.5925, 0.0052], ["O", 0.4724, 0.017, 0.4958], ["O", 0.941, 0.329, 0.642], ["O", 0.2, 0.2217, 0.4839], ["Sn", 0.8126, 0.035, 0.8995], ["O", 0.4387, 0.0458, 0.6292], ["O", 0.9791, 0.5341, 0.5768], ["O", 0.9366, 0.7645, 0.5478], ["O", 0.78, 0.2004, 0.92], ["O", 0.2671, 0.6697, 0.8293], ["O", 0.6783, 0.4156, 0.7415], ["O", 0.7298, 0.1297, 0.6163], ["Ga", 0.6452, 0.6195, 0.9198], ["O", 0.4667, 0.4649, 0.5741], ["Sn", 0.9885, 0.4397, 0.8289], ["Sn", 0.2536, 0.7014, 0.7664], ["Ga", 0.221, 0.9514, 0.7279], ["O", 0.5523, 0.1792, 0.5561], ["O", 0.1636, 0.8948, 0.8645], ["Sn", 0.9361, 0.3625, 0.5765], ["O", 0.6192, 0.1152, 0.9877], ["O", 0.8798, 0.525, 0.6944], ["O", 0.1667, 0.7377, 0.4873], ["O", 0.559, 0.8485, 0.6576], ["O", 0.8393, 0.2066, 0.7126], ["O", 0.569, 0.3257, 0.8694], ["O", 0.8993, 0.5745, 0.7969], ["O", 0.4022, 0.2907, 0.6162], ["Ga", 0.1664, 0.6435, 0.6481], ["Sn", 0.0896, 0.6356, 0.5353], ["O", 0.3296, 0.6792, 0.6565], ["Sn", 0.7494, 0.7752, 0.5494], ["O", 0.07, 0.2735, 0.9568], ["O", 0.118, 0.6078, 0.7387], ["O", 0.7151, 0.7256, 0.4889]]}, "definitions": "The barrier for holes is the channel's valence edge less the insulator's, and that for electrons is the insulator's conduction edge less the channel's. By our own rule, the glass's valence edge passes over one filled level for every 20 anions, which in oxides usually puts it 0.2 to 0.7 eV under the highest, and with nitrogen can put it further. Its conduction edge passes over up to as many empty levels that are spread over fewer than ten atoms.", "notes_on_the_results": {"why_null": "Most of this design's stacks have no gap, so charge can cross their interfaces and pin the line-up. The mean barriers are left null, as are those of each stack with no gap."}, "run_times": ["r²SCAN and HSE06 on the channel's crystal in our DFT code (8 atoms): 26 s on 16 vCPUs (Intel Xeon).", "melt, quench and vibrations of the glass with PET-MAD, 6 runs (116 atoms): 1,945 to 2,359 s each on 4 vCPUs (AMD EPYC, Intel Xeon).", "r²SCAN relaxation of the glass in our DFT code, 6 runs (116 atoms): 123 to 520 s each on 16 vCPUs (AMD EPYC, Intel Xeon).", "levels of the glass in our DFT code, once with HSE06 and twice with dielectric-dependent PBE0, 6 runs (116 atoms): 634 to 884 s each on 16 vCPUs (Intel Xeon).", "melt and quench of the insulator on the channel with PET-MAD, 10 runs (220 atoms): 538 to 1,325 s each on 16 vCPUs (AMD EPYC, Intel Xeon).", "r²SCAN relaxation of the stack in our DFT code, 10 runs (220 atoms): 168 to 355 s each on 16 vCPUs (AMD EPYC, Intel Xeon)."]}